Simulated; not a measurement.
{"formula": "Sr2Ag2In", "space_group": "C2/m", "property": "plasma frequency and Fermi velocity", "method": {"name": "r²SCAN", "program": "The DFT code and BoltzTraP2 26.3.1", "known_error": "In our tests on 28 metals, its plasma frequencies missed the measured ones by 13% in the median and were mostly too high, most of all in the magnets Fe and FeSn, at 1.7 and 2.6 times the measured."}, "notes": ["BoltzTraP2 interpolated the bands from 1589 irreducible k-points. The sums over the Fermi surface are at 300 K, without spin–orbit coupling. The plasma frequency is Drude's, unscreened. All electrons are taken to have one mean free path λ, which isn't calculated. Correlations that make electrons heavier are left out."], "caution": "The crystal's structure or ground state is in some doubt; see the notes after the results.", "structure": {"cell": {"a": 12.369, "b": 4.697, "c": 11.52, "beta": 117.93}, "sites": [["Sr", "4i", -0.0006, 0, 0.17], ["Sr", "4i", 0.1894, 0, 0.6147], ["Ag", "4i", 0.3681, 0, 0.9419], ["Ag", "4i", 0.4883, 0, 0.6158], ["In", "4i", 0.2752, 0, 0.1321]], "relaxed_in": "r²SCAN", "starting_structure": "a calculated one from the Alexandria database"}, "values": {"plasma_frequency_eV": 3.0, "rms_fermi_velocity_1e5_m_per_s": 3.94, "resistivity_times_mean_free_path_1e-16_ohm_m2": 23.6, "lowest_plasma_frequency_eV": 2.27, "highest_plasma_frequency_eV": 3.63, "resistivity_times_mean_free_path_along_best_axis_1e-16_ohm_m2": 16.5, "resistivity_times_mean_free_path_along_worst_axis_1e-16_ohm_m2": 39.5}, "ground_state": {"method": "r²SCAN", "program": "dft", "energy_above_hull_meV_per_atom": 47, "magnetic_order": "none"}, "notes_on_the_results": {"notes": ["The plasma frequency is 3.63 eV along b, 2.95 at 4° from [101] and 2.27 at 9° from [10−1], with a root mean square of 3.00. On their own k-mesh, these sums have 0.66 states per eV and atom at the Fermi level.", "The resistivity times λ is 16.5 × 10⁻¹⁶ Ω m² along b, 24.4 at 5° from [101] and 39.5 at 10° from [10−1], with a harmonic mean of 23.6.", "The remaining notes are on the crystal's structure and ground state.", "Another structure of this formula, one built by analogy with a form of Li₂Sr₂In, in space group C2/c, lies 46 meV per atom below the crystal."]}, "run_times": {"this_property": ["r²SCAN single point with band energies, 8 runs (10 atoms, 160 k-points): from 14 s (bands at 80 k-points) to 38 s (bands at 320 k-points) on 16 vCPUs, summing to 3.8 min.", "BoltzTraP2, band interpolation and Boltzmann transport, 4 runs (10 atoms, 7 bands): from 3 s (80 irreducible k-points) to 10 s (1,589 irreducible k-points) on 4 vCPUs (Intel Xeon), summing to 20 s.", "Together these used 62 vCPU-minutes."]}}